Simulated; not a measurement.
{"property": "adsorption energy", "adsorbate": "CdMe2", "adsorbate_name": "dimethylcadmium", "adsorbate_formula": "C2H6Cd", "surface": "α-cristobalite SiO₂(101) with 4.9 single silanols per nm²", "series": ["Adsorption of CdMe2 on the metals, nitrides and oxides that meet in selective deposition, changing the surface"], "definition": "The energy of the slab with one adsorbate, less those of the relaxed clean slab and the free adsorbate, so that a negative one means binding. It has no zero-point, thermal or spin–orbit term.", "method": "Plane-wave PAW DFT, with a dipole correction and Gaussian smearing of 0.01 eV, extrapolated to none. r²SCAN+rVV10 relaxed the slabs at a cutoff of 570 eV with the Γ point. rev-vdW-DF2, RPBE-D3, HSE06-D3 and ωB97M-V are self-consistent single points on those structures, at 510 eV (570 for ωB97M-V). D3 is the dftd3 library's, with zero damping for RPBE and Becke–Johnson damping for HSE06. The free adsorbate is in a box, at Γ, relaxed from a conformer that the learned potential OrbMol chose. The DFT code's cutoffs are the middle of a smooth edge, and its single points have its search for lower electronic states. The slab's runs have no spin, and that with the adsorbate was tested for a magnetic state.", "slab": "The slab was cut from the bulk crystal, with two sheets of tetrahedra. Its lowest layers are held at the bulk's places, and their cut bonds are capped with H. Its top was annealed with the learned potential PET-MAD-S 1.6, and r²SCAN+rVV10 then chose among several forms. Its cell has 64 O, 32 Si and 16 H, and one adsorbate on one side, which is 0.61 per nm².", "search": "The learned potential PET-MAD with D3 proposed poses from 80 starts and 48 further moves. DFT took a few steps in 10 trials, and went on to relax 4. The search was for the whole molecule, and didn't look for its reactions, whose products may lie much lower. Starts were put in contact, so a barrier may lie between the gas and a structure here.", "known_errors": "Against 14 measured energies of small molecules on hydroxylated silica, r²SCAN+rVV10 failed our check. It missed them by 0.51 eV on average (95% of their mean), mostly binding too strongly, and changes between like cases by 0.30 eV (326%). The other methods' errors in the energies were 83% in rev-vdW-DF2, 78% in RPBE-D3, 101% in HSE06-D3 and 93% in ωB97M-V. All but one of those cases set a powder against the best site of a small patch of glass, which has deep hollows and strained Si. They leave out additions across a Si–O bond, by a rule made after the first results. On quartz, the one crystal, r²SCAN+rVV10's error was 5%. None of those adsorbates had Cd. In 76 adsorptions of molecules on silicon and, less often, its oxide and nitride, mostly weak ones, the mean differences from our values corrected to CCSD(T) were 8% (0.05 eV) for r²SCAN+rVV10, 10% for rev-vdW-DF2, 12% for ωB97M-V, 15% for RPBE-D3 and 17% for HSE06-D3. In 70 random cases, two searches that were at least as thorough as this one differed by over 0.05 eV in five (by up to 1.2 eV, or about 50%), and in a sixth only one of them found a minimum with the molecule whole. So a lower structure is missed in a few per cent or more. In 25 cases, 1.3 to 2 times the area moved the energy by 0.02 eV on average (1%), and 0.19 at most. In 27 cases on nine crystalline faces, a slab half as thick again moved it by 0.01 eV on average (1%) and 0.08 at most, but on rutile TiO₂(110) the thickness moved it by up to 0.3 eV (12%).", "adsorption_energy_eV": {"r²SCAN+rVV10": -0.6, "rev-vdW-DF2": -0.39, "RPBE-D3": -0.46, "HSE06-D3": -0.58, "ωB97M-V": -0.57}, "agreement": "The 5 functionals agree on the sign. They span 0.21 eV, or 35% of r²SCAN+rVV10's value.", "log10_of_the_desorption_rate_per_s": {"about": "Only an estimate, which takes the binding energy for the barrier. Its prefactor of 1e16 per second is assumed, and could be off by two or three powers of ten. Each 0.1 eV of error in the energy is about another, and r²SCAN+rVV10 mostly binds too strongly, so the true rate is probably higher, and may lie outside the range. A reaction may come first.", "150 °C": {"r²SCAN+rVV10": 9, "range_over_the_functionals": [9, 11]}, "300 °C": {"r²SCAN+rVV10": 11, "range_over_the_functionals": [11, 13]}}, "in_r²SCAN+rVV10": {"geometry": {"about": "A bond here is a distance within 0.4 Å of the sum of two covalent radii, or 0.3 Å with H, and a partial one within about 0.7 Å.", "binding": "Its Cd is near enough to the surface's O for a long or partial bond.", "bonds_to_the_surface": {"adsorbate Cd (which had bonds to 2 C) to surface O (which had bonds to 1 H and 1 Si)": {"ang": [2.63], "bond_index_ICOBI": [0.04]}}, "height_of_its_lowest_C_over_the_outermost_O_ang": 1.54, "its_most_changed_bonds_free_and_adsorbed_ang": {"Cd–C": [[2.111, 2.135], [2.111, 2.133]]}, "angles_free_and_adsorbed_deg": {"at its bonded Cd": [[180.0], [172.2]]}, "largest_move_in_the_slab_but_for_H_ang": {"O": 0.27}, "shortest_distance_to_its_periodic_images_ang": 7.56}, "parts_of_the_energy_eV": {"straining_the_slab": 0.1, "straining_the_adsorbate": 0.06, "joining_the_two_in_those_shapes": -0.76}, "rVV10's_term_within_the_whole_eV": -0.23, "bader_charges_e": {"net_on_the_adsorbate's_atoms": 0.03, "at_its_closest_bonds_before_and_after": {"adsorbate Cd (which had bonds to 2 C)": [0.72, 0.81], "surface O (which had bonds to 1 H and 1 Si)": [-1.45, -1.46]}}, "dipole_of_the_free_adsorbate_debye": 0.0, "shift_of_the_vacuum_level_on_adsorption_eV": -0.1, "other_relaxed_structures": [{"binding": "No atom of it is within bonding distance of the surface, and it has no ordinary hydrogen bond.", "energy_from_the_same_zero_eV": -0.57}], "structure": {"about": "In Å, from the slab's nearest atom, with z along the outward normal.", "cell_ang": [[12.857, 0.0, 0.0], [-2.052, 12.692, 0.0], [0.0, 0.0, 29.0]], "adsorbate": ["Cd 1.42 -2.19 1.19", "C 2.01 -0.15 0.96", "H 2.98 -0.09 1.45", "H 2.15 0.14 -0.08", "H 1.37 0.59 1.45", "C 0.85 -4.18 1.71", "H -0.22 -4.30 1.88", "H 1.34 -4.47 2.64", "H 1.16 -4.90 0.95"], "nearest_atoms_of_the_slab": ["H 0.00 0.00 0.00", "H -0.35 -3.78 -0.16", "O 3.19 -3.00 -0.58", "H 3.18 -3.97 -0.60", "O 2.01 -1.41 -2.35", "O -0.73 0.35 -0.53", "O 0.87 1.99 -1.92", "O -0.44 -3.21 -0.93", "O 3.43 -6.27 -0.97", "Si -0.40 0.99 -1.98", "Si 3.36 -2.25 -2.02", "O 4.60 -1.22 -1.94", "O 3.39 2.14 -2.63", "O 0.31 -5.25 -2.47", "H 4.32 -6.32 -0.59", "O -0.14 -0.16 -3.10", "Si 1.92 2.76 -2.88", "Si -0.55 -3.89 -2.40"]}}, "orbital_levels_from_the_vacuum_eV": {"about": "A thin slab's edges differ from a thick crystal's, and may be those of either face. An empty level within 1.2 eV of the vacuum is left out.", "r²SCAN+rVV10": {"clean_slab_over_the_whole_zone": {"highest_filled": -8.31, "lowest_empty": -1.59}, "free_adsorbate": {"highest_filled": -5.94}, "with_the_adsorbate_on_the_mesh": {"highest_filled": -6.15, "lowest_empty": -1.48, "shares_of_those_on_the_adsorbate": [0.97, 0.08]}}, "HSE06": {"clean_slab_over_the_whole_zone": {"highest_filled": -9.17, "lowest_empty": -1.4}, "free_adsorbate": {"highest_filled": -6.47}, "with_the_adsorbate_on_the_mesh": {"highest_filled": -6.66, "lowest_empty": -1.29, "shares_of_those_on_the_adsorbate": [0.97, 0.14]}}}, "runs_below": "They are those on the slab with its adsorbate, and any that ran out of memory. The references' had like inputs, and are left out with their warnings. The first steps were stopped after six on purpose, which the DFT code can call a failure.", "run_times": ["search for poses with the learned potential PET-MAD-S 1.6.0 and D3 (121 atoms): 1,064 s on 16 vCPUs (AMD EPYC).", "r²SCAN+rVV10 first steps from several poses in the DFT code, 3 runs (121 atoms): 225 to 496 s each on 8 vCPUs (AMD EPYC).", "r²SCAN+rVV10 relaxation, 4 runs (121 atoms): 74 to 245 s each on 8 vCPUs (AMD EPYC, Intel Xeon).", "run in the DFT code that needed more memory: 99 s on 8 vCPUs (AMD EPYC).", "r²SCAN+rVV10 single point (121 atoms): 208 s on 16 vCPUs (AMD EPYC).", "r²SCAN+rVV10 single point (121 atoms): 213 s on 8 vCPUs (AMD EPYC).", "rev-vdW-DF2 and RPBE single points (121 atoms): 50 s on 8 vCPUs (AMD EPYC).", "HSE06 single point (121 atoms): 12 s on one H200.", "ωB97M-V single point (121 atoms): 21 s on one H200."]}